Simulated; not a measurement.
{"formula": "ZnPtF6", "space_group": "R-3", "property": "Seebeck coefficient against doping and temperature", "of": {"carriers": "holes"}, "method": {"name": "Boltzmann equation at a constant relaxation time, on HSE06's bands with spin–orbit coupling, as our own script fitted them to its levels and r²SCAN's", "program": "The DFT code and BoltzTraP2 26.3.1"}, "notes": ["BoltzTraP2 interpolated the bands from 157 k-points that symmetry leaves distinct, and misses further points near the edges by about 1 meV.", "Each mass is that of one parabolic band with as many holes and the same conductivity or Seebeck coefficient.", "The values without an axis are for grains of all orientations side by side.", "While one sign of carrier conducts, the coefficient depends on how the relaxation time changes with energy, and not on its length. The second set of values has scattering in proportion to the density of states, which in doped crystals missed measurements by more, nearly always falling short, and sometimes had the wrong sign.", "Doping only moves the Fermi level in the static crystal's bands, which is crude at 10²¹ per cm³. Phonon drag and polarons are left out, and whether the crystal can be so doped or so heated isn't calculated.", "The remaining notes are on the crystal's structure and ground state.", "In our tests on compounds of Rh, Ir, Pd, Pt or Au with oxygen or a halogen, the gap in r²SCAN was typically 30 to 50% narrower than HSE06's, which may itself be too wide.", "With spin–orbit coupling a gap in r²SCAN is usually too narrow, so it needn't be nearer the real one than the gap without."], "caution": "Some of these results are doubtful; see the notes after them.", "structure": {"cell": {"a": 4.97, "c": 13.79}, "sites": [["Zn", "3a", 0, 0, 0], ["Pt", "3b", 0, 0, 0.5], ["F", "18f", 0.0084, 0.3555, 0.2489]], "relaxed_in": "r²SCAN", "starting_structure": "a measured one from the Crystallography Open Database"}, "values": {"net_doping_per_cm3": [1e+18, 1e+19, 1e+20, 1e+21], "seebeck_coefficient_microvolt_per_K": {"300 K": [849, 651, 452, 252], "600 K": [858, 660, 461, 260], "900 K": [860, 661, 462, 260]}, "seebeck_coefficient_with_scattering_by_density_of_states_microvolt_per_K": {"300 K": [846, 647, 449, 252], "600 K": [865, 666, 468, 266], "900 K": [866, 668, 469, 267]}, "seebeck_coefficient_by_axis_microvolt_per_K": {"a": {"300 K": [851, 652, 454, 253], "600 K": [859, 661, 462, 260], "900 K": [860, 662, 463, 261]}, "c": {"300 K": [847, 648, 450, 250], "600 K": [857, 659, 460, 258], "900 K": [859, 660, 462, 260]}}, "conductivity_over_relaxation_time_1e18_per_ohm_m_s": {"300 K": [0.0016, 0.016, 0.16, 1.5], "600 K": [0.00097, 0.0097, 0.097, 0.93], "900 K": [0.00069, 0.0069, 0.069, 0.66]}, "conductivity_over_relaxation_time_by_axis_1e18_per_ohm_m_s": {"a": {"300 K": [0.0014, 0.014, 0.14, 1.4], "600 K": [0.00089, 0.0089, 0.089, 0.86], "900 K": [0.00064, 0.0064, 0.064, 0.61]}, "c": {"300 K": [0.0019, 0.018, 0.18, 1.8], "600 K": [0.0011, 0.011, 0.11, 1.1], "900 K": [0.0008, 0.008, 0.079, 0.76]}}, "fermi_level_below_the_valence_band_top_eV": {"300 K": [-0.21, -0.15, -0.09, -0.03], "600 K": [-0.46, -0.34, -0.23, -0.1], "900 K": [-0.72, -0.54, -0.36, -0.18]}, "conductivity_mass_in_electron_masses": {"300 K": [18, 18, 18, 19], "600 K": [29, 29, 29, 30], "900 K": [41, 41, 41, 43]}, "seebeck_mass_in_electron_masses": {"300 K": [16, 16, 16, 15], "600 K": [8.4, 8.4, 8.4, 7.9], "900 K": [5.7, 5.7, 5.6, 5.3]}, "highest_power_factor_over_relaxation_time_1e10_W_per_m_K2_s": {"300 K": 9.6, "600 K": 6.3, "900 K": 4.5}, "doping_at_that_power_factor_per_cm3": {"300 K": 1e+21, "600 K": 1e+21, "900 K": 1e+21}, "seebeck_coefficient_at_that_power_factor_microvolt_per_K": {"300 K": 252, "600 K": 260, "900 K": 260}, "gap_of_these_bands_eV": 4.28}, "ground_state": {"method": "r²SCAN", "program": "dft", "energy_above_hull_meV_per_atom": 0, "magnetic_order": "none"}, "notes_on_the_results": {"notes": ["The holes are so heavy that they may hop rather than move in bands, which the calculation assumes.", "The bands are r²SCAN's, corrected by a fit to HSE06's own levels at 52 k-points. Near the edges the fit misses a point that is left out of it by about 1 meV, on average.", "The bands have a gap of 4.28 eV, against a gap of 2.60 eV in r²SCAN with spin–orbit coupling.", "Within 0.3 eV of their top, the valence bands have maxima at the zone-boundary point k = (0, 0.5, 1) (3 valleys) and at Γ (one valley, 0.01 eV lower). Here k is in the reciprocal axes of the conventional cell. Valleys with a barrier of under 15 meV between them count as one.", "The highest power factor is sought among the dopings of 10¹⁷ to 10²¹ per cm³ that give the coefficient the carriers' own sign, and leave the Fermi level within 0.5 eV of the gap. At 300, 600 and 900 K it is still rising at one of those limits."], "on_the_method": {"known_error": "In our only tests with gaps over 1 eV in r²SCAN, on three oxides and TiCoSb, whose gaps reach 2.2 eV, it fell short of all 14 measured coefficients, typically by a third."}}, "run_times": {"this_property": ["r²SCAN+SOC single point with band energies, 2 runs (8 atoms, 98 k-points): 8 s (bands at 115 k-points) and 11 s (bands at 74 k-points) on 16 vCPUs (AMD EPYC).", "r²SCAN+SOC single point with band energies, 2 runs (8 atoms, 98 k-points): 9 s (bands at 4 k-points) and 12 s (bands at 14 k-points) on 4 vCPUs (AMD EPYC).", "Gaussian-process model of a hybrid's correction to the bands, 3 runs: 1 s each on 4 vCPUs (Intel Xeon), summing to 3 s.", "HSE06+SOC single point with band energies, 2 runs (8 atoms, 4×4×4 k-mesh, light settings): 54 s (bands at 17 k-points) and 56 s (bands at 21 k-points) on 16 vCPUs (AMD EPYC).", "BoltzTraP2, band interpolation and Boltzmann transport (8 atoms, 5 bands, 157 irreducible k-points): 5 s on 4 vCPUs (Intel Xeon).", "BoltzTraP2, band interpolation and search for valleys (8 atoms, 5 bands, 157 irreducible k-points): 2 s on 4 vCPUs (Intel Xeon).", "Together these used 36 vCPU-minutes."]}}